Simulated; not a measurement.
{"formula": "ZnSe", "space_group": "F-43m", "property": "relaxed structure and ground state", "method": {"name": "vdW-DF3-opt2", "program": "VASP 6.6.1", "in_general": "The crystal is relaxed with density functional theory in VASP, a plane-wave PAW code, using vdW-DF3-opt2, a nonlocal van der Waals functional, with spin. DFT starts from a learned potential's guess (PET-MAD or PET-OMat) where that lies near the starting structure, and from the starting structure too where the guess goes far. A few collinear magnetic orders are tried wherever a moment survives, and the relaxation keeps the starting symmetry unless such an order lowers it. All this is at 0 K, for perfectly ordered crystals, without zero-point energy, spin–orbit coupling or a Hubbard U. VASP gives the energies, forces and stresses, and our own optimiser moves the atoms and the cell, with the stress corrected for the finite cutoff."}, "values": {"volume_Å3_per_atom": 23.0, "density_g_per_cm3": 5.21, "formation_energy_eV_per_atom": -0.684, "band_gap_eV": 1.08, "least_direct_gap_eV": 1.08, "magnetic_order": "none"}, "structure": {"cell": {"a": 5.688}, "sites": [["Zn", "4a", 0, 0, 0], ["Se", "4c", 0.25, 0.25, 0.25]], "relaxed_in": "vdW-DF3-opt2", "starting_structure": "a measured one from the Crystallography Open Database", "before_relaxation": {"space_group": "F-43m", "cell": {"a": 5.668}, "sites": [["Zn", "4a", 0, 0, 0], ["Se", "4c", 0.25, 0.25, 0.25]]}}, "measured": ["Measured at an unlisted temperature: a = 5.668 Å (Wyckoff, Crystal Structures, volume 1, 1963; COD 9008857). The relaxed volume is 1.1% larger."], "notes_on_the_results": {"notes": ["Relaxed ZnSe: space group F-43m, 2 atoms in the primitive cell, 23.00 Å³ per atom, 5.21 g/cm³", "Neighbours: Zn has 4 Se at 2.46 Å [ZnSe₄ tetrahedron]. Se has 4 Zn at 2.46 Å.", "Formation energy: −0.684 eV per atom, from hcp Zn (space group P6_3/mmc) and trigonal Se (space group P3_121).", "Magnetism: no moments survive from a start with parallel spins.", "Band gap (vdW-DF3-opt2): 1.08 eV, direct, at Γ."]}, "run_times": {"this_calculation": ["VASP, vdW-DF3-opt2 single point, 2 runs (2 atoms): 8 s (5×5×5 k-mesh, spin-polarised, light settings) and 9 s (432 k-points) on 16 vCPUs (AMD EPYC).", "The learned potential PET-OMat, finite-difference Hessian to precondition DFT's relaxation (2 atoms): 10 s on 4 vCPUs (AMD EPYC).", "VASP, vdW-DF3-opt2 relaxation (2 atoms, 5×5×5 k-mesh, 3 steps): 14 s on 16 vCPUs (AMD EPYC).", "VASP, vdW-DF3-opt2 single point with band energies (2 atoms, 6×6×6 k-mesh, bands at 53 k-points): 15 s on 16 vCPUs (AMD EPYC).", "Together these used 13 vCPU-minutes."]}}